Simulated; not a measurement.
{"formula": "Ti3InN", "space_group": "Cmcm", "property": "shifts of the vibrations at Γ with pressure", "method": {"name": "harmonic modes at Γ, from force constants by perturbation theory in r²SCAN, in cells with 2% less and more volume, with the shape and atoms relaxed", "program": "The DFT code, with our own scripts for the modes and their slopes", "known_error": "In our only test on a metal, Sb, the slope was nearly twice the measured one, while in 14 insulators without moments, half of 62 measured slopes, all under 10 cm⁻¹ per GPa, were met within 0.4."}, "notes": ["A Grüneisen parameter is −d ln ν/d ln V, and a slope is that times the frequency over the bulk modulus, both at zero pressure and 0 K.", "In our tests, two codes' Grüneisen parameters differed by up to 0.15 for lines above 170 cm⁻¹, and mostly by up to 0.4 for those from 90 to 150, and none under 90 was compared. For a line near 90 cm⁻¹ that pressure softens fast, they were −5.9 and −4.4.", "In our tests on 20 non-magnetic metals in r²SCAN, 1.5 times the k-points along each axis changed the highest line's Grüneisen parameter by 3% or less in 18, and by 10 and 14% in the other two.", "The k-points can move a metal's low modes far: in our tests a denser mesh raised one by half in one metal, and made a large imaginary one real in another."], "caution": "Some of these results are doubtful; see the notes after them.", "values": {"highest_mode_slope_cm-1_per_GPa": 4.9, "highest_mode_gruneisen_parameter": 1.09, "least_gruneisen_parameter_of_modes_from_50_cm-1": 0.8, "modes": [{"frequency_cm-1": 94, "symmetry": "B1g", "allowed_in": "Raman", "gruneisen_parameter": 1.4, "slope_cm-1_per_GPa": 1.0, "kinetic_energy_and_motion": "In 95%"}, {"frequency_cm-1": 118, "symmetry": "Ag", "allowed_in": "Raman", "gruneisen_parameter": 0.8, "slope_cm-1_per_GPa": 0.6, "kinetic_energy_and_motion": "In 82%, Ti 18%"}, {"frequency_cm-1": 134, "symmetry": "B3u", "allowed_in": "infrared", "gruneisen_parameter": 2.0, "slope_cm-1_per_GPa": 1.9, "kinetic_energy_and_motion": "In 58%, Ti 39%"}, {"frequency_cm-1": 144, "symmetry": "B3g", "allowed_in": "Raman", "gruneisen_parameter": 1.7, "slope_cm-1_per_GPa": 1.8, "kinetic_energy_and_motion": "In 90%"}, {"frequency_cm-1": 150, "symmetry": "B1u", "allowed_in": "infrared", "gruneisen_parameter": 0.9, "slope_cm-1_per_GPa": 1.0, "kinetic_energy_and_motion": "Ti 76%"}, {"frequency_cm-1": 155, "symmetry": "Ag", "allowed_in": "Raman", "gruneisen_parameter": 1.9, "slope_cm-1_per_GPa": 2.1, "kinetic_energy_and_motion": "Ti 98%"}, {"frequency_cm-1": 157, "symmetry": "Au", "allowed_in": "neither Raman nor infrared", "gruneisen_parameter": 1.1, "slope_cm-1_per_GPa": 1.3, "kinetic_energy_and_motion": "Ti 89%"}, {"frequency_cm-1": 184, "symmetry": "B1u", "allowed_in": "infrared", "gruneisen_parameter": 1.45, "slope_cm-1_per_GPa": 1.9, "kinetic_energy_and_motion": "Ti 56%, In 32%"}, {"frequency_cm-1": 196, "symmetry": "B2u", "allowed_in": "infrared", "gruneisen_parameter": 1.39, "slope_cm-1_per_GPa": 2.0, "kinetic_energy_and_motion": "In 50%, Ti 45%"}, {"frequency_cm-1": 205, "symmetry": "B3g", "allowed_in": "Raman", "gruneisen_parameter": 1.93, "slope_cm-1_per_GPa": 2.9, "kinetic_energy_and_motion": "Ti 94%"}, {"frequency_cm-1": 206, "symmetry": "B2u", "allowed_in": "infrared", "gruneisen_parameter": 1.84, "slope_cm-1_per_GPa": 2.7, "kinetic_energy_and_motion": "Ti 92%"}, {"frequency_cm-1": 214, "symmetry": "B1g", "allowed_in": "Raman", "gruneisen_parameter": 1.17, "slope_cm-1_per_GPa": 1.8, "kinetic_energy_and_motion": "Ti 96%"}, {"frequency_cm-1": 231, "symmetry": "B2g", "allowed_in": "Raman", "gruneisen_parameter": 1.55, "slope_cm-1_per_GPa": 2.6, "kinetic_energy_and_motion": "Ti 100%"}, {"frequency_cm-1": 236, "symmetry": "B1g", "allowed_in": "Raman", "gruneisen_parameter": 1.35, "slope_cm-1_per_GPa": 2.3, "kinetic_energy_and_motion": "Ti 99%"}, {"frequency_cm-1": 250, "symmetry": "B2u", "allowed_in": "infrared", "gruneisen_parameter": 1.45, "slope_cm-1_per_GPa": 2.6, "kinetic_energy_and_motion": "Ti 96%"}, {"frequency_cm-1": 253, "symmetry": "B3g", "allowed_in": "Raman", "gruneisen_parameter": 1.4, "slope_cm-1_per_GPa": 2.6, "kinetic_energy_and_motion": "Ti 99%"}, {"frequency_cm-1": 258, "symmetry": "B3u", "allowed_in": "infrared", "gruneisen_parameter": 0.83, "slope_cm-1_per_GPa": 1.5, "kinetic_energy_and_motion": "Ti 97%"}, {"frequency_cm-1": 267, "symmetry": "Ag", "allowed_in": "Raman", "gruneisen_parameter": 1.81, "slope_cm-1_per_GPa": 3.5, "kinetic_energy_and_motion": "Ti 85%, In 15%"}, {"frequency_cm-1": 276, "symmetry": "B1u", "allowed_in": "infrared", "gruneisen_parameter": 1.43, "slope_cm-1_per_GPa": 2.9, "kinetic_energy_and_motion": "Ti 83%"}, {"frequency_cm-1": 333, "symmetry": "Ag", "allowed_in": "Raman", "gruneisen_parameter": 0.94, "slope_cm-1_per_GPa": 2.3, "kinetic_energy_and_motion": "Ti 99%"}, {"frequency_cm-1": 348, "symmetry": "B3g", "allowed_in": "Raman", "gruneisen_parameter": 1.05, "slope_cm-1_per_GPa": 2.6, "kinetic_energy_and_motion": "Ti 98%"}, {"frequency_cm-1": 503, "symmetry": "B2u", "allowed_in": "infrared", "gruneisen_parameter": 1.0, "slope_cm-1_per_GPa": 3.6, "kinetic_energy_and_motion": "N 99%; stretches Ti–N"}, {"frequency_cm-1": 524, "symmetry": "B1u", "allowed_in": "infrared", "gruneisen_parameter": 1.09, "slope_cm-1_per_GPa": 4.1, "kinetic_energy_and_motion": "N 82%, Ti 18%; stretches Ti–N"}, {"frequency_cm-1": 552, "symmetry": "B1u", "allowed_in": "infrared", "gruneisen_parameter": 1.11, "slope_cm-1_per_GPa": 4.5, "kinetic_energy_and_motion": "N 86%; stretches Ti–N"}, {"frequency_cm-1": 553, "symmetry": "B2u", "allowed_in": "infrared", "gruneisen_parameter": 1.16, "slope_cm-1_per_GPa": 4.6, "kinetic_energy_and_motion": "N 87%; stretches Ti–N"}, {"frequency_cm-1": 616, "symmetry": "Au", "allowed_in": "neither Raman nor infrared", "gruneisen_parameter": 1.07, "slope_cm-1_per_GPa": 4.8, "kinetic_energy_and_motion": "N 89%; stretches Ti–N"}, {"frequency_cm-1": 617, "symmetry": "B3u", "allowed_in": "infrared", "gruneisen_parameter": 1.09, "slope_cm-1_per_GPa": 4.9, "kinetic_energy_and_motion": "N 88%; stretches Ti–N"}], "bulk_modulus_GPa": 138, "percent_change_of_axes_for_1_percent_of_volume": {"a": 0.28, "b": 0.52, "c": 0.2}}, "structure": {"cell": {"a": 3.098, "b": 11.34, "c": 8.536}, "sites": [["Ti", "4c", 0, 0.0271, 0.25], ["Ti", "8f", 0, 0.3843, 0.0333], ["In", "4c", 0, 0.7453, 0.25], ["N", "4a", 0, 0, 0]], "relaxed_in": "r²SCAN", "starting_structure": "a calculated one from the Open Quantum Materials Database"}, "ground_state": {"method": "r²SCAN", "program": "dft", "energy_above_hull_meV_per_atom": 0, "magnetic_order": "none"}, "notes_on_the_results": {"notes": ["If it's really a metal, free electrons largely hide the infrared lines.", "A separate calculation of its harmonic spectrum, by frozen waves, found no imaginary mode at its own wavevectors."]}, "run_times": {"this_property": ["r²SCAN relaxation in a fixed cell, 6 runs (10 atoms, 648 k-points): from 9 s (2 steps) to 34 s (4 steps) on 16 vCPUs, summing to 2.5 min.", "r²SCAN DFPT Γ-point phonons with their ground state, 3 runs (10 atoms, 648 k-points): 25 to 33 min each on 16 vCPUs (Intel Xeon), summing to 85 min.", "Together these used 23 vCPU-hours."]}}